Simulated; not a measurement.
{"formula": "Hf3TaN2", "space_group": "Cmcm", "property": "orbital make-up of the electronic states", "method": {"name": "r²SCAN, with Löwdin's projections of the states", "program": "our DFT code", "known_error": "In our tests on 61 crystals, our DFT code and VASP agreed within 0.05 eV on a centre and 1 point on a share nine times in ten, but another choice of orbitals often changes a share by 10 to 60% of itself, and typically moves a centre by 0.1 eV, or by 0.3 for an early metal's d and 0.7 for a metal's p."}, "notes": ["Our DFT code projects the states on free atoms' orbitals, made orthogonal by Löwdin's method, and our own script averages over energy, so counts and shares are approximate.", "A shell's centre is the mean energy of the middle 80% of its filled states, over all its element's atoms, and its marks are the means around their 10% and 90% points. Its count includes its share of the bonds, so a formally empty shell has one too.", "What a shell has below the lowest energy that is counted, as in the 2s bands of N, O and F, is left out, so its count can be short.", "Energies are from the Fermi level, and states are counted down to −12 eV. A shell may have gaps between its marks, so its centre is a mean and needn't be a level. Weight in a distant band can pull a mark far out, and the centre too.", "Densities of states are of both spins, and are converged to about 5%, except beside narrow peaks and in dips. Those at the Fermi level are averaged over about 0.1 eV, so beside a steep edge they take in its tail.", "The rest of the states lies in shells that aren't named, such as most elements' outer s, or in no orbital, as between the atoms. Most metals' empty p shells aren't projected on, so their neighbours' counts and shares take in part of that weight.", "These states are calculated without spin–orbit coupling, which would split Hf 5d and Ta 5d."], "structure": {"cell": {"a": 7.541, "b": 7.347, "c": 6.418}, "sites": [["Hf", "4c", 0, 0.2067, 0.25], ["Hf", "8e", 0.293, 0, 0], ["Ta", "4c", 0, 0.7975, 0.25], ["N", "4a", 0, 0, 0], ["N", "4c", 0, 0.5056, 0.25]], "relaxed_in": "r²SCAN", "starting_structure": "a calculated one from the Alexandria database"}, "values": {"filled_shells": {"Hf 5d": {"electrons_per_atom": 2.8, "centre_eV": -2.72, "lower_mark_eV": -6.5, "upper_mark_eV": -0.7}, "Ta 5d": {"electrons_per_atom": 3.7, "centre_eV": -2.71, "lower_mark_eV": -6.5, "upper_mark_eV": -0.7}, "N 2p": {"electrons_per_atom": 4.0, "centre_eV": -5.81, "lower_mark_eV": -7.2, "upper_mark_eV": -3.9}}, "states_at_the_fermi_level_per_eV_per_atom": 0.34, "mean_states_per_eV_per_atom_in_ranges_from_the_fermi_level": {"−1.5 to 0 eV": 0.45, "−0.3 to 0 eV": 0.36, "0 to 0.3 eV": 0.39, "0 to 1.5 eV": 0.51}, "shares_at_the_fermi_level_percent": {"Hf 5d": 56, "Ta 5d": 26, "N 2p": 9, "the rest": 9}, "states_at_the_fermi_level_per_eV_per_atom_of_its_element": {"Hf 5d": 0.39, "Ta 5d": 0.54, "N 2p": 0.093}}, "ground_state": {"method": "r²SCAN", "program": "our DFT code", "energy_above_hull_meV_per_atom": 102, "magnetic_order": "none"}, "notes_on_the_results": {"notes": ["Within 1.5 eV of the Fermi level the density of states, per eV and atom and averaged over about 0.1 eV, is highest (0.67) at the lower end of that range. Within 1.5 eV of the Fermi level it is lowest (0.31) at −0.40 eV."]}, "run_times": {"this_property": ["Our DFT code, r²SCAN single point with density of states (12 atoms, 294 k-points, 1,690-point k-mesh for the density of states): 40 s on 16 vCPUs (AMD EPYC)."]}}